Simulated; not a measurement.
{"formula": "La2OSeCl2", "space_group": "Pmc2_1", "property": "spin–orbit splittings at the band edges", "method": {"name": "r²SCAN with spin–orbit coupling", "program": "dft", "known_error": "In our tests on 11 semiconductors with no atom heavier than tellurium, r²SCAN's split-off energies were typically 5% under the measured ones (in Carrier and Wei, arXiv:cond-mat/0403409), while its gaps are usually too narrow, and its spin splittings have had only one test against measurement (Sakano et al., arXiv:1205.3005)."}, "notes": ["The bands, and so the gap, were made self-consistent with spin–orbit coupling, with no atom moved.", "Coordinates of k are in the reciprocal axes of the conventional cell.", "The remaining notes are on the crystal's structure and ground state.", "The gap in r²SCAN is typically 20 to 30% too narrow, by our tests."], "values": {"r²SCAN_gap_without_the_coupling_eV": 2.37, "r²SCAN_gap_with_the_coupling_eV": 2.35, "valence_top_at": "Γ", "conduction_bottom_at": "zone-boundary point k = (0, 0.5, 0)", "valence_spin_splitting_meV": 0, "valence_spin_splitting_coefficient_α_eV_Å": "under 0.05", "conduction_spin_splitting_meV": 0, "conduction_spin_splitting_coefficient_α_eV_Å": "under 0.05"}, "structure": {"cell": {"a": 4.246, "b": 9.159, "c": 7.363}, "sites": [["La", "2a", 0, 0.1533, 0], ["La", "2b", 0.5, 0.2811, 0.4156], ["O", "2a", 0, 0.2336, 0.2916], ["Se", "2b", 0.5, 0.034, 0.7024], ["Cl", "2a", 0, 0.3623, 0.6868], ["Cl", "2b", 0.5, 0.3741, 0.0305]], "relaxed_in": "r²SCAN", "starting_structure": "a calculated one from the Alexandria database"}, "ground_state": {"method": "r²SCAN", "program": "dft", "energy_above_hull_meV_per_atom": 80, "magnetic_order": "none"}, "notes_on_the_results": {"notes": ["Without the coupling, neither edge is a threefold level that lies clear of the other bands, so no split-off energy is given.", "Spins at the valence edge: the band's two branches lie within 1 meV of each other. Near Γ they have no splitting that is linear in k, or one with a coefficient under 0.05 eV Å. The fit gives about 0.033, which is too small to be resolved here.", "Spins at the conduction edge: the band's two branches lie within 1 meV of each other. Near the zone-boundary point k = (0, 0.5, 0) they have no splitting that is linear in k, or one with a coefficient under 0.05 eV Å. The fit gives about 0.022, which is too small to be resolved here."]}, "run_times": {"this_property": ["r²SCAN+SOC single point with band energies (12 atoms, 36 k-points, with a search for the band edges over many further k-points): 2.2 min on 16 vCPUs (Intel Xeon)."]}}